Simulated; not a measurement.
{"formula": "Sr3AlAs3", "space_group": "Cmce", "property": "point defect", "of": {"defect": "La on Sr's site", "site": ["Sr", "16g", 0.1769, 0.1877, 0.8687]}, "method": {"name": "HSE06 supercell at one k-point, with the atoms held where r²SCAN+rVV10 left them after a search in PBEsol, and corrected for its size", "program": "VASP 6.6.1, with our DFT code for the band gap and the permittivities, and pydefect 0.10.1 for the correction"}, "notes": ["Charges from +1 to −3 were calculated, in a supercell of 56 atoms whose images lie 10.1 Å apart. There, at one mean-value k-point, away from Γ, VASP relaxed 19 defect structures with PBEsol, and then, with r²SCAN+rVV10, the best at each charge that the defect held. A relaxation stops, often at its first step in the second functional, once it is predicted to gain under 4 meV more in the first or 8 meV in the second, and that gain is counted. One that runs out of steps may have up to 50 meV left. The size correction (after Kumagai and Oba) uses a static permittivity of 14.7 to 16.5 by axis. Of two sites it is on the one that is lowest at a charge of +1, by 0.07 eV in PBEsol. Its other charges were started only there, and on another site its levels may differ.", "VASP then ran HSE06 on four of the defect's structures and on the perfect cell, with the atoms held. Those are the states that were stable in r²SCAN or might become so, with any other spin that lay lowest in PBEsol but that neither of the two could hold, and the hybrid hasn't tested any other charge. The valence-band top is the perfect cell's highest level, moved by r²SCAN's step from its k-point to the true top, and the gap of 1.6 eV is HSE06's by our DFT code.", "Where La has a partly filled d or f shell, its levels are less sure, since its structures and spins come from semilocal functionals, and a hybrid too can misplace such a shell.", "Only the nearest neighbours are listed, so longer bonds may be left out.", "The remaining notes are on the crystal's structure and ground state.", "The gap in r²SCAN+rVV10 is typically 20 to 30% too narrow, by our tests."], "caution": "Some of these results are doubtful; see the notes after them.", "structure": {"cell": {"a": 19.129, "b": 6.564, "c": 12.688}, "sites": [["Sr", "8f", 0, 0.174, 0.1512], ["Sr", "16g", 0.1769, 0.1877, 0.8687], ["Al", "8d", 0.4153, 0, 0], ["As", "8f", 0, 0.2096, 0.3976], ["As", "16g", 0.1586, 0.2042, 0.6201]], "relaxed_in": "r²SCAN+rVV10", "starting_structure": "a measured one from the Crystallography Open Database"}, "values": {"host_band_gap_eV": 1.58, "stable_charges": null, "transition_levels": [{"charges": "+1/0", "above_valence_band_eV": null, "below_conduction_band_eV": null}]}, "ground_state": {"method": "r²SCAN+rVV10", "program": "our DFT code", "energy_above_hull_meV_per_atom": 0, "magnetic_order": "none"}, "notes_on_the_results": {"notes": ["The study in r²SCAN has these doubts. At a charge of 0 the electron settles on La, whose empty 4f levels r²SCAN puts too low, so that charge's energy and levels aren't settled. The hybrid ran only on its structures, so a level beside a charge of 0 isn't settled here either.", "As the Fermi level rises through the gap, the defect's charge seems to go from +1 to 0. (+1/0) isn't settled, and came out 1.54 eV above the valence-band top and 0.04 eV below the conduction-band bottom. No negative state was found to be stable in the gap (but no starting structure put a second electron into the first one's distortion).", "Counting from the valence-band top, the study from r²SCAN+rVV10's energies, in the same gap, has (+1/0) at 1.46 eV. That study's energy at a charge of 0 isn't plain r²SCAN's, whose self-interaction tends to spread a carrier. The trapped electron's energy is taken from its orbital, as calculated in the same structure without that carrier. Not all of that study's levels are settled.", "At a charge of +1, it has 6 As at 3.06 to 3.49 Å and 1 Al at 3.19 Å, where Sr had 6 As at 3.15 to 3.47 Å and 1 Al at 3.18 Å. At a charge of 0, with one unpaired electron and 50% of the atoms' spin on one La, it has 1 Al at 3.11 Å, 6 As at 3.11 to 3.46 Å and 3 Sr at 4.14 Å, where Sr had 6 As at 3.15 to 3.47 Å, 1 Al at 3.18 Å and 3 Sr at 4.11 to 4.14 Å.", "The remaining notes are on the crystal's structure and ground state.", "Learned potentials relaxed some other structures of this formula and put them higher, and DFT didn't calculate them, so one may still be lower."], "on_the_method": {"known_error": "Twenty donors' levels were 0.13 eV from measured ones on average, but the eight deeper than 0.1 eV were 0.3 off and the worst 1.2."}}, "run_times": {"this_property": ["Our DFT code, r²SCAN single point (28 atoms, 12 k-points): 18 s on 4 vCPUs (AMD EPYC).", "Our DFT code, r²SCAN single point (28 atoms, 48 k-points): 16 s on 16 vCPUs (AMD EPYC).", "Our DFT code, r²SCAN single point with band energies (28 atoms, 12 k-points, bands at 31 k-points): 17 s on 16 vCPUs (AMD EPYC).", "Our DFT code, r²SCAN single point with band energies (28 atoms, 12 k-points, bands at 4 k-points): 22 s on 4 vCPUs (AMD EPYC).", "Our DFT code, HSE06 single point (28 atoms, 12 k-points): 2.5 min on 32 vCPUs (AMD EPYC).", "Our DFT code, r²SCAN single point with band energies (28 atoms, 45 k-points, bands at 4 k-points): 46 s on 4 vCPUs (Intel Xeon 6975P-C).", "Our DFT code, r²SCAN DFPT Γ-point phonons, permittivity and Born charges with their ground state (28 atoms, 45 k-points, further k-points of its own for the field's response): 18 min on 16 vCPUs (AMD EPYC).", "pydefect, finite-size charge corrections, 29 runs: 2 to 3 s each on 4 vCPUs, summing to 70 s.", "Its runs, timed or not, include those on the perfect crystal, and the semilocal search for the defect's structures."]}}